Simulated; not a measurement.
{"formula": "Cs3Pm2BiS6", "space_group": "C2/m", "property": "Bader charges", "method": {"name": "r²SCAN+rVV10, with Bader's analysis of the density", "program": "our DFT code", "known_error": "In our tests on ten compounds of lanthanides with 4f in the core, our DFT code's charge on the lanthanide was 0.03 to 0.08 e higher than VASP's, and no other element's differed by more."}, "notes": ["A Bader charge is not an oxidation state: in a salt it's usually smaller, and in an alloy it also counts how the atoms share the space.", "Our own script averages the atoms' charges, and gives any maximum of the density on a bond between two like atoms of a non-metal or metalloid to those atoms.", "The values leave out spin–orbit coupling.", "The remaining notes are on the crystal's structure and ground state.", "Pm is calculated as trivalent, with its 4f electrons held in the core, so their moment and levels are left out. Its PAW file is pslibrary's, regenerated with an added f projector that was set by agreement with VASP.", "The gap in r²SCAN+rVV10 is usually too narrow, but the 4f levels that are left out, above all Pr's and Tb's, can really lie inside a wide gap, and make the real one narrower still.", "The ground state's values with spin–orbit coupling are our DFT code's without it, plus the changes that VASP finds in r²SCAN, since our DFT code can't add it with our PAW files that hold 4f electrons in the core."], "values": {"mean_charges_e": {"Cs": 0.79, "Pm": 1.96, "Bi": 1.38, "S": -1.28}, "mean_basin_volumes_Å3": {"Cs": 36.1, "Pm": 18.8, "Bi": 22.5, "S": 32.6}}, "structure": {"cell": {"a": 7.227, "b": 12.518, "c": 8.39, "beta": 106.69}, "sites": [["Cs", "2a", 0, 0, 0], ["Cs", "4g", 0, 0.3345, 0], ["Pm", "4h", 0, 0.1668, 0.5], ["Bi", "2d", 0, 0.5, 0.5], ["S", "4i", 0.228, 0, 0.6883], ["S", "8j", 0.2303, 0.3326, 0.6887]], "relaxed_in": "r²SCAN+rVV10", "starting_structure": "a calculated one from the Alexandria database"}, "ground_state": {"method": "r²SCAN+rVV10", "program": "our DFT code", "energy_above_hull_meV_per_atom": 0, "magnetic_order_without_4f_moments": "none"}, "run_times": {"this_property": ["Our DFT code, r²SCAN+rVV10 single point with Bader charges (12 atoms, 100 k-points): 12 s on 16 vCPUs (Intel Xeon)."]}}